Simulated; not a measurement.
{"formula": "K3Pb2PaS6", "space_group": "C2/m", "property": "effective masses", "method": {"name": "r²SCAN+rVV10 without spin–orbit coupling or phonons, as the bare bands' conductivity masses, averaged over each edge's carriers at 300 K", "program": "The DFT code and BoltzTraP2 26.3.1"}, "notes": ["A carrier's mass is the harmonic mean over directions.", "The distance to the next band is the least at one k-point, among the states within 0.1 eV of the edge.", "A density-of-states mass gives the effective density of states at 300 K, and can lie under the conductivity mass where a band isn't parabolic.", "Values are capped at 50 mₑ. A heavier mass is only rough, and the interpolation's noise can make it far too light.", "In reality an actinide's 5f bands are much changed by spin–orbit coupling and by correlation, which are left out, so the figures for any edge that is made of them are only a rough guide.", "Coordinates of k are in the reciprocal axes of the conventional cell.", "The remaining notes are on the crystal's structure and ground state.", "Few compounds of Pa have been made, so a missing competing phase is likelier than usual.", "Without spin–orbit coupling, the gap in r²SCAN+rVV10 of a compound of Pb, Bi or Po can be far wider than the real one, as it is in PbTe and Bi₂Te₃.", "With spin–orbit coupling a gap in r²SCAN+rVV10 is usually too narrow, so it needn't be nearer the real one than the gap without."], "caution": "Some of these results are doubtful; see the notes after them.", "structure": {"cell": {"a": 7.301, "b": 12.615, "c": 7.555, "beta": 108.76}, "sites": [["K", "2a", 0, 0, 0], ["K", "4g", 0, 0.3242, 0], ["Pb", "4h", 0, 0.1653, 0.5], ["Pa", "2d", 0, 0.5, 0.5], ["S", "4i", 0.2698, 0, 0.712], ["S", "8j", 0.2214, 0.3485, 0.7102]], "relaxed_in": "r²SCAN+rVV10", "starting_structure": "a calculated one from the Alexandria database"}, "values": {"electron_mass_mₑ": "over 50", "electron_masses_by_direction_mₑ": {"at 8° from a": "over 50", "along b": "over 50", "at 8° from the normal to the ab plane": "over 50"}, "electron_density_of_states_mass_mₑ": 19, "effective_density_of_conduction_states_at_300_K_per_cm3": 2.1e+21, "conduction_bottom_at": "zone-boundary point k = (0, 1, 0.5)", "distance_to_the_next_conduction_band_eV": 0.12, "hole_mass_mₑ": 1.0, "hole_masses_by_direction_mₑ": {"along a": 0.67, "along b": 0.69, "normal to the ab plane": "over 50"}, "hole_density_of_states_mass_mₑ": 2.8, "effective_density_of_valence_states_at_300_K_per_cm3": 1.2e+20, "valence_top_at": "Γ", "distance_to_the_next_valence_band_eV": 0.52}, "ground_state": {"method": "r²SCAN+rVV10", "program": "dft", "energy_above_hull_meV_per_atom": 0, "magnetic_order": "none"}, "notes_on_the_results": {"notes": ["Electrons, whose edge lies at the zone-boundary point k = (0, 1, 0.5): 54 mₑ at 8° from a, 73 along b and 160 at 8° from the normal to the ab plane, with a harmonic mean of 77. Their density-of-states mass, with all bands and valleys, is 19.1 mₑ. At the edge's own wavevector, the next band lies 0.17 eV higher. Among the states within 0.1 eV of the edge, that vertical distance falls to about 0.12 eV.", "Holes, whose edge lies at Γ: 0.67 mₑ along a, 0.69 along b and 140 normal to the ab plane, with a harmonic mean of 1.01. Their density-of-states mass, with all bands and valleys, is 2.82 mₑ. At the edge's own wavevector, the next band lies 0.94 eV lower. Among the states within 0.1 eV of the edge, that vertical distance falls to about 0.52 eV.", "HSE06 puts the conduction bottom at zone-boundary point k = (0.5, 0.5, 0), so the electrons' masses may differ from these.", "With spin–orbit coupling the valence top is at a point near k = (0.02, 0, −0.27), so the holes' masses may differ from these."], "on_the_method": {"known_error": "We have no test on bands as narrow as its electrons', whose masses depend strongly on the functional, and whose real carriers often hop as small polarons."}}, "run_times": {"this_property": ["r²SCAN+rVV10 single point with band energies, 5 runs (12 atoms, 30 k-points): from 7 s (bands at 55 k-points) to 34 s (bands at 320 k-points) on 16 vCPUs, summing to 2.0 min.", "r²SCAN+rVV10 single point with band energies (12 atoms, 30 k-points, bands at 1 k-point): 14 s on 4 vCPUs (Intel Xeon).", "BoltzTraP2, band interpolation and Boltzmann transport (12 atoms, 6 bands, 568 irreducible k-points): 7 s on 4 vCPUs (AMD EPYC).", "Together these used 33 vCPU-minutes."]}}